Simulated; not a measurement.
{"formula": "AgMgVO4", "space_group": "Pnma", "property": "point defect", "of": {"defect": "F on O's site", "site": ["O", "4c", 0.3841, 0.25, 0.7141]}, "method": {"name": "r²SCAN supercell at one k-point, searched from several starting structures in PBEsol, corrected for its size, and set against HSE06's band edges", "program": "VASP 6.6.1, with our DFT code for the band edges and the permittivity, our DFT code for the search for higher spins, and pydefect 0.10.1 for the correction", "known_error": "Twenty donors' levels were 0.15 eV from measured ones on average, but the seven deeper than 0.1 eV were 0.4 off and the worst 1.4; formation energies were 0.5 eV off for Schottky and Frenkel pairs, nearly all in halides, and a like calculation of neutral oxygen vacancies was 0.8 eV off."}, "notes": ["Charges from +1 to −1 were calculated, in a supercell of 112 atoms whose images lie 11.6 Å apart. There, at one mean-value k-point, away from Γ, VASP relaxed twelve defect structures with PBEsol, and then, with r²SCAN, the best at each charge that the defect held. A relaxation stops, often at its first step in the second functional, once it is predicted to gain under 4 meV more in the first or 8 meV in the second, and that gain is counted. One that runs out of steps may have up to 50 meV left. The size correction (after Kumagai and Oba) uses a static permittivity of 13 to 30 by axis. Of three sites it is on the one that is lowest at a charge of +1, by 0.34 and 0.35 eV in PBEsol. Its other charges were started only there, and on another site its levels may differ.", "The remaining notes are on the crystal's structure and ground state.", "r²SCAN puts Cu's and Ag's filled d levels too high, so such a compound's gap is typically 0.8 to 1.5 eV too narrow, and can close."], "caution": "Some of these results are doubtful; see the notes after them.", "values": {"host_band_gap_eV": 3.82, "stable_charges": [1, 0], "further_charges_may_be_stable": true, "transition_levels": [{"charges": "+1/0", "above_valence_band_eV": 2.62, "below_conduction_band_eV": 1.19}], "formation_energy_with_fermi_level_at_valence_band_top_eV": {"+1": -0.52, "0": 2.11}, "formation_energy_with_fermi_level_in_mid_gap_eV": 1.39, "growth_for_these_energies": {"chemical_potentials_from_elements_at_0_K_eV": {"F": -2.97, "O": -0.74}, "in_equilibrium_with": ["the phases into which the crystal would decompose, in its place", "elemental Ag", "solid Ag₃VO₄ from the Materials Project", "solid Mg₃V₂O₈ from the Materials Project", "solid MgF₂ from the Materials Project", "solid Mg₂V₂O₇ from the Materials Project"]}, "unpaired_electrons": {"+1": 0, "0": 1}, "capture_of_a_carrier": {"charge_before": 0, "captures": "hole", "zero_phonon_line_eV": 2.62, "relaxation_energy_eV": 0.76, "mean_phonon_energy_meV": 75, "huang_rhys_factor": 10.1, "classical_barrier_to_nonradiative_capture_eV": 1.15, "emission_peak_if_radiative_eV": 1.87, "emission_width_at_300_K_eV": 0.59}}, "structure": {"cell": {"a": 9.408, "b": 6.705, "c": 5.315}, "sites": [["Ag", "4c", 0.1507, 0.25, 0.4973], ["Mg", "4a", 0, 0, 0], ["V", "4c", 0.3218, 0.25, 0.023], ["O", "4c", 0.1348, 0.25, 0.0584], ["O", "4c", 0.3841, 0.25, 0.7141], ["O", "8d", 0.1144, 0.5516, 0.6833]], "relaxed_in": "r²SCAN", "starting_structure": "a calculated one from the Materials Project"}, "ground_state": {"method": "r²SCAN", "program": "our DFT code", "energy_above_hull_meV_per_atom": 11, "magnetic_order": "none"}, "notes_on_the_results": {"notes": ["Aligned by the mean electrostatic potential, HSE06's valence-band top lies 0.80 eV below r²SCAN's, and its conduction-band bottom 0.44 eV above r²SCAN's, whose gap is 2.58 eV with the supercell's settings. Unless it is said below, a deep level stays put while those edges move, so its depth changes by that edge's shift.", "At a charge of +1, it has 1 V at 1.85 Å, where O had 1 V at 1.74 Å. At a charge of 0, with one unpaired electron and 85% of the atoms' spin on one V, it has 1 V at 1.94 Å and 1 Mg at 2.34 Å, where O had 1 V at 1.74 Å and 1 Mg at 2.30 Å. At a charge of −1, with two unpaired electrons and 85% of the atoms' spin on three V, it has 1 V at 1.94 Å and 1 Mg at 2.33 Å, where O had 1 V at 1.74 Å and 1 Mg at 2.30 Å.", "By these energies the crystal can't form from O₂ at 1000 K and 1 bar (−1.10 eV for O), so, of the growths that its competing phases allow, the one that needs the least of that gas is taken, whether or not it is the best. These energies put the crystal 11 meV per atom above its competing phases of other formulas, which is within the functional's error, so it is taken as level with them, which narrows the chemical potentials' range or fixes them.", "Where a closed shell's last filled and first empty orbitals lay close in energy and were at least partly localised, our DFT code relaxed it in r²SCAN both without spin and as a triplet. For the charge of −1, where they lay 0.08 eV apart, the triplet was then relaxed in VASP too, and there it lies 0.38 eV lower than the closed shell, and so takes its place. No state with opposed spins and no net moment was sought.", "At a charge of 0 the defect can capture a hole from the valence-band top, which frees 2.62 eV. The atoms then move, by 2.4 amu^½ Å in mass-weighted distance, and give 0.76 eV to phonons, so the emission peaks at 1.87 eV. Of that relaxation, 0.26 eV is the correction for the cell's size, mostly for the ions' polarisation beyond it. The motion and its forces are only those within the cell. By the forces that set off that motion, the phonons' mean energy is 75 meV, and so the Huang–Rhys factor is 10. That makes the band 0.56 eV wide at half its height in the cold, and 0.59 eV at 300 K. The two states' parabolas cross 1.2 eV up, which is the classical barrier to capture without light. Any error in HSE06's gap passes into these energies. Stiff modes rule the phonons' mean energy, so the Huang–Rhys factor is a lower bound. The hole is taken from its band's edge, though by this method it first traps itself in this crystal, by 0.46 eV, which would lower the zero-phonon line by as much. In our tests in GaN, this method's emission peaks were 0.15 to 0.9 eV too low.", "At a charge of −1, but for the move of the conduction-band bottom to HSE06's, electrons are bound hardly more deeply than in the perfect crystal, if at all, and may lie on the host. So that charge isn't counted. Whether a charge more negative than 0 is stable isn't known, since that turns on an energy that this method can't give.", "These numbers aren't settled, and are only for information. With the Fermi level at the valence-band top, the formation energy came out at 5.54 eV at a charge of −1. Counted from the valence-band top, the runs put the level (0/−1) at 3.43 eV.", "With the Fermi level less than 0.52 eV above the valence-band top its energy is below zero, so it would form until it had pushed the Fermi level back.", "Each charge's spin was chosen at a k-point that splits degenerate levels, and in PBEsol unless another came close there or a triplet was run as above, so a higher one may be the true one. Only the nearest neighbours are listed, so longer bonds may be left out. In such a compound of V, HSE06's gap may be too wide as well as too narrow, and the levels' depths err with it. The edges' error also passes into the formation energies of charged states, and of those with a shallow or localised carrier."]}, "run_times": {"this_property": ["Our DFT code, r²SCAN single point (28 atoms, 36 k-points): 16 s on 4 vCPUs (AMD EPYC).", "Our DFT code, HSE06 single point with band energies (28 atoms, 32 k-points, bands at 3 k-points): 2.3 min on 16 vCPUs (AMD EPYC).", "Our DFT code, r²SCAN single point with band energies (28 atoms, 64 k-points, bands at 4 k-points): 22 s on 4 vCPUs (AMD EPYC).", "Our DFT code, r²SCAN DFPT Γ-point phonons, permittivity and Born charges with their ground state (28 atoms, 48 k-points, further k-points of its own for the field's response): 2.2 min on 16 vCPUs (AMD EPYC).", "pydefect, finite-size charge corrections, 15 runs: 2 to 5 s each on 4 vCPUs, summing to 48 s.", "Our DFT code, r²SCAN relaxation of a supercell's atoms, to compare its spins (112 atoms, 1 k-point, 3 steps): 4.1 min on 4 vCPUs (Intel Xeon).", "Our DFT code, r²SCAN relaxation of a supercell's atoms, to compare its spins (112 atoms, 1 k-point, spin-polarised, 5 steps): 9.5 min on 16 vCPUs (Intel Xeon).", "Its runs, timed or not, include those on the perfect crystal, and any on an element, but not those behind its hull of competing phases."]}}